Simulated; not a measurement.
{"formula": "RbK2AsO4", "space_group": "I-42m", "property": "effective masses", "method": {"name": "r²SCAN without spin–orbit coupling or phonons, as the bare bands' conductivity masses, averaged over each edge's carriers at 300 K", "program": "The DFT code and BoltzTraP2 26.3.1", "known_error": "We have no test on bands as narrow as its holes', whose masses depend strongly on the functional, and whose real carriers often hop as small polarons, while in our tests the electrons' masses of 12 semiconductors were 8% off HSE06's."}, "notes": ["A carrier's mass is the harmonic mean over directions.", "The distance to the next band is the least at one k-point, among the states within 0.1 eV of the edge.", "Values are capped at 50 mₑ. A heavier mass is only rough, and the interpolation's noise can make it far too light.", "Coordinates of k are in the reciprocal axes of the conventional cell.", "The remaining notes are on the crystal's structure and ground state.", "The gap in r²SCAN is typically 20 to 30% too narrow, by our tests."], "caution": "The crystal's structure or ground state is in some doubt; see the notes after the results.", "structure": {"cell": {"a": 6.432, "c": 7.44}, "sites": [["Rb", "2a", 0, 0, 0], ["K", "4d", 0, 0.5, 0.25], ["As", "2b", 0, 0, 0.5], ["O", "8i", 0.1542, 0.1542, 0.3708]], "relaxed_in": "r²SCAN", "starting_structure": "a calculated one, made by putting other elements into a structure from the Materials Project or the Crystallography Open Database and relaxing it with the learned potential PET-OMat"}, "values": {"electron_mass_mₑ": 0.46, "electron_density_of_states_mass_mₑ": 0.46, "effective_density_of_conduction_states_at_300_K_per_cm3": 7.8e+18, "conduction_bottom_at": "Γ", "distance_to_the_next_conduction_band_eV": 3.13, "hole_mass_mₑ": 8.3, "hole_masses_by_direction_mₑ": {"in the ab plane": 5.5, "along c": "over 50"}, "hole_density_of_states_mass_mₑ": 14, "effective_density_of_valence_states_at_300_K_per_cm3": 1.3e+21, "valence_top_at": "zone-boundary point k = (0.5, 0.5, 0)", "distance_to_the_next_valence_band_eV": 0.02}, "ground_state": {"method": "r²SCAN", "program": "dft", "energy_above_hull_meV_per_atom": 36, "magnetic_order": "none"}, "notes_on_the_results": {"notes": ["Holes, whose edge lies at the zone-boundary point k = (0.5, 0.5, 0): 5.55 mₑ in the ab plane and over 320 along c, with a harmonic mean of 8.25. Their density-of-states mass, with all bands and valleys, is 14.1 mₑ. At the edge's own wavevector, the next band lies 0.17 eV lower. Among the states within 0.1 eV of the edge, that vertical distance falls to about 0.02 eV.", "The remaining notes are on the crystal's structure and ground state.", "The crystal's relaxation moved far from the starting structure."]}, "run_times": {"this_property": ["r²SCAN single point with band energies, 3 runs (8 atoms, 75 k-points): from 10 s (bands at 16 k-points) to 24 s (bands at 45 k-points) on 4 vCPUs (Intel Xeon), summing to 49 s.", "r²SCAN single point with band energies, 3 runs (8 atoms, 75 k-points): from 9 s (bands at 212 k-points) to 20 s (bands at 320 k-points) on 16 vCPUs (Intel Xeon), summing to 43 s.", "BoltzTraP2, band interpolation and Boltzmann transport (8 atoms, 4 bands, 273 irreducible k-points): 11 s on 4 vCPUs (AMD EPYC).", "Together these used 15 vCPU-minutes."]}}